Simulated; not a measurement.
{"series": "Loss of iBu from Sc(iBu)Z2 as a radical, in the gas", "what_changes": "the ligand Z, which stays", "about": "These values are gathered from the members' own records, and the series may have further members that aren't given here. A pair of members is compared in the methods that have both. The methods disagree on it if two put it in opposite orders, each by more than any stated margin, and it's otherwise too close to tell if one is within that margin. Signs are counted likewise. A percentage is null where the mean size is within the margin. Agreement between methods doesn't show that they're right.", "quantities": [{"quantity": "the reaction's enthalpy at 298 K, in kJ/mol", "methods_and_checks": ["Single points, in Gaussian bases, on PBE0-D3(BJ) structures, with shared vibrational and spin–orbit terms. CCSD(T) is in a triple-zeta basis, with MP2's correction to quadruple zeta. A member may never have been made. The check that follows covers only the members that are marked as within it. On 30 measured transition metals' bond enthalpies (nearly all to F, Cl or methyl, and none of them to Zr or Hf), ωB97M-V is off by a mean of 18 kJ/mol (4.8%), and passes the marks that were set beforehand."], "members": [{"member": "ScCp2(iBu) (Z = Cp)", "ωB97M-V": 250.9, "PBE0-D3(BJ)": 239.3, "r²SCAN-D4": 237.6, "ωB97M(2)": 265.5, "CCSD(T)": 268.3}, {"member": "Sc(iBu)3 (Z = iBu, isobutyl)", "ωB97M-V": 297.5, "PBE0-D3(BJ)": 283.9, "r²SCAN-D4": 279.3, "ωB97M(2)": 299.1, "CCSD(T)": 313.7}, {"member": "Sc(iBu)Cl2 (Z = Cl)", "ωB97M-V": 283.4, "PBE0-D3(BJ)": 280.1, "r²SCAN-D4": 274.2, "ωB97M(2)": 291.5, "CCSD(T)": 304.7}], "agreement": {"margin": 4.0, "all methods": {"on_each_member's_sign": {"agree": 3, "disagree": 0}, "on_each_pair's_order": {"agree": 2, "disagree": 0, "too_close_to_tell": 1}}, "PBE0-D3(BJ) against ωB97M-V": {"on_each_member's_sign": {"agree": 3, "disagree": 0}, "on_each_pair's_order": {"agree": 2, "disagree": 0, "too_close_to_tell": 1}, "mean_difference": -9.5, "mean_absolute_difference_as_percent_of_the_mean_size": 3.4, "mean_absolute_difference_in_changes_between_members_as_percent_of_their_mean_size": 22.1}, "r²SCAN-D4 against ωB97M-V": {"on_each_member's_sign": {"agree": 3, "disagree": 0}, "on_each_pair's_order": {"agree": 3, "disagree": 0}, "mean_difference": -13.6, "mean_absolute_difference_as_percent_of_the_mean_size": 4.9, "mean_absolute_difference_in_changes_between_members_as_percent_of_their_mean_size": 19.3}, "ωB97M(2) against ωB97M-V": {"on_each_member's_sign": {"agree": 3, "disagree": 0}, "on_each_pair's_order": {"agree": 3, "disagree": 0}, "mean_difference": 8.1, "mean_absolute_difference_as_percent_of_the_mean_size": 2.9, "mean_absolute_difference_in_changes_between_members_as_percent_of_their_mean_size": 27.9}, "CCSD(T) against ωB97M-V": {"on_each_member's_sign": {"agree": 3, "disagree": 0}, "on_each_pair's_order": {"agree": 3, "disagree": 0}, "mean_difference": 18.3, "mean_absolute_difference_as_percent_of_the_mean_size": 6.6, "mean_absolute_difference_in_changes_between_members_as_percent_of_their_mean_size": 10.9}}}, {"quantity": "the length of the bond that breaks, in Å", "methods_and_checks": ["Relaxed in PBE0-D3(BJ), in the DFT code. On 33 measured gas-phase bond lengths, PBE0-D3(BJ) is off by a mean of 0.009 Å (0.5%), and passes the marks that were set beforehand."], "members": [{"member": "ScCp2(iBu) (Z = Cp)", "PBE0-D3(BJ)": 2.222}, {"member": "Sc(iBu)3 (Z = iBu, isobutyl)", "PBE0-D3(BJ)": 2.188}, {"member": "Sc(iBu)Cl2 (Z = Cl)", "PBE0-D3(BJ)": 2.124}]}]}